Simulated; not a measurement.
{"pair": "Nb–Au", "atomic_numbers": [41, 79], "series": ["Short-range repulsion between Nb and another atom", "Short-range repulsion between Au and another atom"], "about": "The energy of two neutral atoms as they're pushed together, over that of the separate atoms in the same method. It sets how an ion scatters and slows in plasma etching, sputtering and implantation. Each value is that of the lowest electronic state found with the nuclei at rest. A real collision can be too fast to stay in that state, and can eject electrons, and in a solid the neighbours change the last few eV.", "method": "All-electron calculations in PySCF, spin-unrestricted, with scalar relativity (spin-free X2C), Gaussian nuclei, density fitting and no spin–orbit coupling. The basis is Dyall's uncontracted all-electron triple-zeta one, to which we added even-tempered diffuse functions, and d and f functions in its gaps. It has no counterpoise correction. Of the functionals, r²SCAN is the main one, and only ωB97M-V has a term for dispersion.", "search": "At each distance r²SCAN searched the spins and the numbers of filled σ, π, δ and φ orbitals, in the like double-zeta basis, with real orbitals and the symmetry C2v. It moved one electron at a time, tried the neighbouring distances' configurations and orbitals, and tried opposite spins on the two atoms. The other methods ranked up to twelve of its configurations within 2 eV of its lowest, in that basis. Its own lowest few and each of theirs were then run in the triple-zeta basis, where each method gives its lowest. They all start from r²SCAN's orbitals, so they can miss a state that it puts higher or lacks, as where Hartree–Fock would part the two spins further, or slide into another of the same symmetry. No solution's stability was tested, so one may be a saddle point, and too high. For each free atom, up to eight within 2 eV were run in every method. A d-block atom was also run from every high-spin filling of its s and d orbitals, and of their hybrids. Under about 100 eV, Hartree–Fock then made a like search of its own for the pair, and gives the lower of its two results. MP2 and CCSD(T) weren't run on that search's states.", "correlated_methods": "CCSD(T) is unrestricted MP2 in the triple-zeta basis, plus the difference between CCSD(T) and MP2 in the double-zeta one, without its highest empty orbitals. For the pair it's the lowest over the configurations that are lowest in r²SCAN, ωB97M-V or MP2. A run with an amplitude over 0.6 has broken down, and isn't counted, for the pair or for an atom. CCSD(T) also needs the same Hartree–Fock determinant in both bases. So under 100 eV it isn't given where a jump in the difference between their MP2 correlation energies suggests otherwise, as at about 0.2% of points. MP2 and CCSD(T) correlate the outer 22 of the 120 electrons, and are given only at distances where a gap still lies between those and the rest. In MP2 tests of four heavy pairs that freeze shallow shells, that raised the repulsion by up to 4% at 20 to 110 eV, and by up to 16% at a few eV.", "formulas": "ZBL, Kr–C and Molière aren't calculations of this pair. They're the general screened Coulomb formulas that simulators of sputtering and implantation use, with the last two on Firsov's screening length, as in SDTrimSP's manual (Mutzke et al., report IPP 2019-02).", "numerical_checks": "A sample of 89 pairs was searched again, about twice as widely. Atoms with open d shells are the hardest to search, and there is one such atom in 39 of those pairs, and two in 14. Of the sample's 1845 distances, the second search was over 0.05 eV lower at 5 (at worst by 0.08 eV, for Mg–La at 2.2 Å, or 4% of its energy of 2.11 eV), and the first at 4 (at worst by 0.12 eV, for Br–Zr at 2 Å, or 7.1% of its energy of -1.67 eV). At 24 test geometries of 12 pairs, a much finer grid, exact integrals on the same density, and dropping fewer nearly dependent functions each moved r²SCAN's repulsion by at most 0.004 eV, and at most 0.7%.", "lab_check": "This sort of pair hasn't been checked against measurements, which we have only for pairs of noble gases. Pairs of noble gases missed our check against 26 curves of 14 pairs, which were fitted to the scattering of fast beams between 1954 and 1974, and mostly come from one review (Leonas, Sov. Phys. Usp. 15, 266 (1973)). At the middles of those curves, from 0.4 to 78 eV, r²SCAN's closest approach is off by a mean 5.4% (the mark was 5%, the signed mean is +3.7% and the worst 13%), CCSD(T)'s by 5.4% and the ZBL formula's by 9.7%. In its changes between pairs, of a mean 0.61 Å, r²SCAN is off by 21% (the mark was a third), with the right sign in 219 of the 222 over 0.1 Å.", "free_atoms_in_r²SCAN": {"Nb": {"spin": 5, "highest_filled_level_eV": -3.63}, "Au": {"spin": 1, "highest_filled_level_eV": -6.33}}, "energies_eV": [{"distance_Å": 0.35, "r²SCAN": 10843.3, "LDA": 10817.3, "PBE0": 10837.5, "ωB97M-V": 10842.7, "Hartree–Fock": 10860.7, "MP2": 10852.9, "CCSD(T)": 10854.7, "ZBL": 11737.1, "Kr–C": 10453.9, "Molière": 12018.0}, {"distance_Å": 0.4, "r²SCAN": 7456.7, "LDA": 7434.8, "PBE0": 7451.8, "ωB97M-V": 7456.0, "Hartree–Fock": 7468.7, "ZBL": 8057.1, "Kr–C": 7100.0, "Molière": 8539.4}, {"distance_Å": 0.45, "r²SCAN": 5205.7, "LDA": 5188.6, "PBE0": 5201.6, "ωB97M-V": 5205.0, "Hartree–Fock": 5214.0, "ZBL": 5688.4, "Kr–C": 4954.4, "Molière": 6193.8}, {"distance_Å": 0.5, "r²SCAN": 3696.9, "LDA": 3683.4, "PBE0": 3693.8, "ωB97M-V": 3696.4, "Hartree–Fock": 3702.6, "ZBL": 4108.3, "Kr–C": 3535.3, "Molière": 4561.0}, {"distance_Å": 0.6, "r²SCAN": 2010.0, "LDA": 2000.0, "PBE0": 2008.0, "ωB97M-V": 2009.6, "Hartree–Fock": 2015.0, "ZBL": 2258.8, "Kr–C": 1898.0, "Molière": 2554.4}, {"distance_Å": 0.7, "r²SCAN": 1168.7, "LDA": 1160.8, "PBE0": 1167.3, "ωB97M-V": 1168.6, "Hartree–Fock": 1173.9, "ZBL": 1309.2, "Kr–C": 1074.6, "Molière": 1474.4}, {"distance_Å": 0.8, "r²SCAN": 693.8, "LDA": 687.6, "PBE0": 692.9, "ωB97M-V": 693.8, "Hartree–Fock": 698.1, "MP2": 694.5, "CCSD(T)": 695.4, "ZBL": 789.4, "Kr–C": 631.8, "Molière": 869.3}, {"distance_Å": 0.9, "r²SCAN": 416.7, "LDA": 412.0, "PBE0": 416.1, "ωB97M-V": 416.8, "Hartree–Fock": 420.2, "MP2": 416.9, "CCSD(T)": 417.7, "ZBL": 491.2, "Kr–C": 381.8, "Molière": 520.8}, {"distance_Å": 1.0, "r²SCAN": 255.0, "LDA": 251.3, "PBE0": 254.5, "ωB97M-V": 255.0, "Hartree–Fock": 258.3, "MP2": 254.8, "CCSD(T)": 255.7, "ZBL": 313.8, "Kr–C": 235.3, "Molière": 315.9}, {"distance_Å": 1.1, "r²SCAN": 158.8, "LDA": 155.7, "PBE0": 158.5, "ωB97M-V": 158.8, "Hartree–Fock": 161.9, "MP2": 158.3, "CCSD(T)": 159.3, "ZBL": 205.2, "Kr–C": 147.2, "Molière": 193.6}, {"distance_Å": 1.2, "r²SCAN": 100.1, "LDA": 97.34, "PBE0": 99.9, "ωB97M-V": 100.2, "Hartree–Fock": 103.3, "MP2": 99.41, "CCSD(T)": 100.5, "ZBL": 137.0, "Kr–C": 93.15, "Molière": 119.6}, {"distance_Å": 1.3, "r²SCAN": 63.52, "LDA": 61.02, "PBE0": 63.46, "ωB97M-V": 63.68, "Hartree–Fock": 66.87, "MP2": 62.72, "CCSD(T)": 63.86, "ZBL": 93.22, "Kr–C": 59.47, "Molière": 74.41}, {"distance_Å": 1.4, "r²SCAN": 40.13, "LDA": 37.82, "PBE0": 40.22, "ωB97M-V": 40.52, "Hartree–Fock": 43.69, "MP2": 39.36, "CCSD(T)": 40.47, "ZBL": 64.53, "Kr–C": 38.23, "Molière": 46.57}, {"distance_Å": 1.5, "r²SCAN": 25.12, "LDA": 22.98, "PBE0": 25.33, "ωB97M-V": 25.63, "Hartree–Fock": 28.93, "MP2": 24.33, "CCSD(T)": 25.48, "ZBL": 45.37, "Kr–C": 24.73, "Molière": 29.3}, {"distance_Å": 1.6, "r²SCAN": 15.35, "LDA": 13.38, "PBE0": 15.68, "ωB97M-V": 16.0, "Hartree–Fock": 19.39, "MP2": 14.61, "CCSD(T)": 15.75, "ZBL": 32.34, "Kr–C": 16.07, "Molière": 18.51}, {"distance_Å": 1.8, "r²SCAN": 4.612, "LDA": 3.018, "PBE0": 5.087, "ωB97M-V": 5.457, "Hartree–Fock": 8.582, "MP2": 4.24, "CCSD(T)": 5.047, "ZBL": 17.04, "Kr–C": 6.871, "Molière": 7.476}, {"distance_Å": 2.0, "r²SCAN": -0.104, "LDA": -1.367, "PBE0": 0.398, "ωB97M-V": 0.708, "Hartree–Fock": 3.364, "MP2": -0.364, "CCSD(T)": 0.24, "ZBL": 9.33, "Kr–C": 2.976, "Molière": 3.057}, {"distance_Å": 2.2, "r²SCAN": -2.066, "LDA": -3.067, "PBE0": -1.599, "ωB97M-V": -1.381, "Hartree–Fock": 0.857, "MP2": -2.267, "CCSD(T)": -1.831, "ZBL": 5.26, "Kr–C": 1.302, "Molière": 1.263}], "closest_approach": {"about": "The turning point of a head-on collision with that energy in the centre-of-mass frame, by interpolating each method's energies.", "values": [{"energy_eV": 1, "distance_Å": {"r²SCAN": 1.935, "LDA": 1.871, "PBE0": 1.962, "ωB97M-V": 1.982, "Hartree–Fock": 2.18, "MP2": 1.92, "CCSD(T)": 1.955, "ZBL": 2.819, "Kr–C": 2.264, "Molière": 2.253}, "formulas'_errors_in_%_of_r²SCAN's_distance": {"ZBL": 45.7, "Kr–C": 17.0, "Molière": 16.4}, "of_the_methods_but_Hartree–Fock": {"spread_in_%_of_r²SCAN's_distance": 5.7, "against_ZBL": "all stop the atoms closer together"}}, {"energy_eV": 3, "distance_Å": {"r²SCAN": 1.851, "LDA": 1.801, "PBE0": 1.87, "ωB97M-V": 1.884, "Hartree–Fock": 2.02, "MP2": 1.84, "CCSD(T)": 1.866, "ZBL": 2.404, "Kr–C": 1.998, "Molière": 2.004}, "formulas'_errors_in_%_of_r²SCAN's_distance": {"ZBL": 29.8, "Kr–C": 7.9, "Molière": 8.3}, "of_the_methods_but_Hartree–Fock": {"spread_in_%_of_r²SCAN's_distance": 4.5, "against_ZBL": "all stop the atoms closer together"}}, {"energy_eV": 10, "distance_Å": {"r²SCAN": 1.679, "LDA": 1.648, "PBE0": 1.687, "ωB97M-V": 1.694, "Hartree–Fock": 1.764, "MP2": 1.669, "CCSD(T)": 1.687, "ZBL": 1.976, "Kr–C": 1.711, "Molière": 1.736}, "formulas'_errors_in_%_of_r²SCAN's_distance": {"ZBL": 17.7, "Kr–C": 1.9, "Molière": 3.3}, "of_the_methods_but_Hartree–Fock": {"spread_in_%_of_r²SCAN's_distance": 2.7, "against_ZBL": "all stop the atoms closer together"}}, {"energy_eV": 30, "distance_Å": {"r²SCAN": 1.463, "LDA": 1.447, "PBE0": 1.464, "ωB97M-V": 1.466, "Hartree–Fock": 1.491, "MP2": 1.457, "CCSD(T)": 1.465, "ZBL": 1.623, "Kr–C": 1.455, "Molière": 1.495}, "formulas'_errors_in_%_of_r²SCAN's_distance": {"ZBL": 11.0, "Kr–C": -0.5, "Molière": 2.2}, "of_the_methods_but_Hartree–Fock": {"spread_in_%_of_r²SCAN's_distance": 1.3, "against_ZBL": "all stop the atoms closer together"}}, {"energy_eV": 100, "distance_Å": {"r²SCAN": 1.2, "LDA": 1.194, "PBE0": 1.2, "ωB97M-V": 1.2, "Hartree–Fock": 1.207, "MP2": 1.199, "CCSD(T)": 1.201, "ZBL": 1.281, "Kr–C": 1.184, "Molière": 1.238}, "formulas'_errors_in_%_of_r²SCAN's_distance": {"ZBL": 6.8, "Kr–C": -1.3, "Molière": 3.1}, "of_the_methods_but_Hartree–Fock": {"spread_in_%_of_r²SCAN's_distance": 0.6, "against_ZBL": "all stop the atoms closer together"}}, {"energy_eV": 300, "distance_Å": {"r²SCAN": 0.966, "LDA": 0.964, "PBE0": 0.966, "ωB97M-V": 0.967, "Hartree–Fock": 0.969, "MP2": 0.966, "CCSD(T)": 0.967, "ZBL": 1.01, "Kr–C": 0.949, "Molière": 1.01}, "formulas'_errors_in_%_of_r²SCAN's_distance": {"ZBL": 4.5, "Kr–C": -1.8, "Molière": 4.6}, "of_the_methods_but_Hartree–Fock": {"spread_in_%_of_r²SCAN's_distance": 0.3, "against_ZBL": "all stop the atoms closer together"}}, {"energy_eV": 1000, "distance_Å": {"r²SCAN": 0.73, "LDA": 0.728, "PBE0": 0.729, "ωB97M-V": 0.73, "Hartree–Fock": 0.731, "ZBL": 0.752, "Kr–C": 0.713, "Molière": 0.773}, "formulas'_errors_in_%_of_r²SCAN's_distance": {"ZBL": 3.1, "Kr–C": -2.2, "Molière": 6.0}, "of_the_methods_but_Hartree–Fock": {"spread_in_%_of_r²SCAN's_distance": 0.2, "against_ZBL": "all stop the atoms closer together"}}, {"energy_eV": 3000, "distance_Å": {"r²SCAN": 0.533, "LDA": 0.532, "PBE0": 0.533, "ωB97M-V": 0.533, "Hartree–Fock": 0.533, "ZBL": 0.551, "Kr–C": 0.525, "Molière": 0.572}, "formulas'_errors_in_%_of_r²SCAN's_distance": {"ZBL": 3.5, "Kr–C": -1.4, "Molière": 7.3}, "of_the_methods_but_Hartree–Fock": {"spread_in_%_of_r²SCAN's_distance": 0.1, "against_ZBL": "all stop the atoms closer together"}}]}, "momentum_transfer_cross_section": {"about": "The classical scattering integral of 1 − cos θ over the impact area, at that energy in the centre-of-mass frame, by our own quadrature. A calculated curve counts only where it's positive, so the pair's attraction is left out. The nuclear stopping is the energy that the moving atom loses to one at rest, integrated over the impact area, and so is that area times half its loss in a head-on collision. It's for the elements' mean masses, and leaves out electronic stopping.", "values": [{"energy_eV": 100, "area_Å²": {"r²SCAN": 5.15, "LDA": 5.09, "PBE0": 5.15, "ωB97M-V": 5.15, "MP2": 5.13, "CCSD(T)": 5.16, "ZBL": 5.93, "Kr–C": 4.98, "Molière": 5.38}, "formulas'_errors_in_%_of_r²SCAN's_area": {"ZBL": 15.1, "Kr–C": -3.2, "Molière": 4.3}, "nuclear_stopping": {"Nb on Au": {"energy_in_the_laboratory_eV": 147, "eV_Å²": {"r²SCAN": 330.0, "ZBL": 380.0}}, "Au on Nb": {"energy_in_the_laboratory_eV": 312, "eV_Å²": {"r²SCAN": 700.0, "ZBL": 806.0}}}}, {"energy_eV": 300, "area_Å²": {"r²SCAN": 3.41, "LDA": 3.39, "PBE0": 3.4, "ωB97M-V": 3.4, "MP2": 3.41, "CCSD(T)": 3.41, "ZBL": 3.75, "Kr–C": 3.29, "Molière": 3.67}, "formulas'_errors_in_%_of_r²SCAN's_area": {"ZBL": 10.1, "Kr–C": -3.6, "Molière": 7.7}, "nuclear_stopping": {"Nb on Au": {"energy_in_the_laboratory_eV": 442, "eV_Å²": {"r²SCAN": 655.0, "ZBL": 721.0}}, "Au on Nb": {"energy_in_the_laboratory_eV": 936, "eV_Å²": {"r²SCAN": 1390.0, "ZBL": 1530.0}}}}, {"energy_eV": 1000, "area_Å²": {"r²SCAN": 2.01, "LDA": 2.0, "PBE0": 2.01, "ωB97M-V": 2.01, "ZBL": 2.14, "Kr–C": 1.92, "Molière": 2.23}, "formulas'_errors_in_%_of_r²SCAN's_area": {"ZBL": 6.6, "Kr–C": -4.4, "Molière": 11.0}, "nuclear_stopping": {"Nb on Au": {"energy_in_the_laboratory_eV": 1472, "eV_Å²": {"r²SCAN": 1290.0, "ZBL": 1370.0}}, "Au on Nb": {"energy_in_the_laboratory_eV": 3120, "eV_Å²": {"r²SCAN": 2730.0, "ZBL": 2910.0}}}}, {"energy_eV": 3000, "area_Å²": {"r²SCAN": 1.12, "LDA": 1.12, "PBE0": 1.12, "ωB97M-V": 1.12, "ZBL": 1.19, "Kr–C": 1.08, "Molière": 1.28}, "formulas'_errors_in_%_of_r²SCAN's_area": {"ZBL": 6.5, "Kr–C": -3.6, "Molière": 14.4}, "nuclear_stopping": {"Nb on Au": {"energy_in_the_laboratory_eV": 4415, "eV_Å²": {"r²SCAN": 2150.0, "ZBL": 2290.0}}, "Au on Nb": {"energy_in_the_laboratory_eV": 9360, "eV_Å²": {"r²SCAN": 4560.0, "ZBL": 4860.0}}}}]}, "electronic_states": {"about": "In r²SCAN. The screening is the energy as a share of the bare nuclei's repulsion. The spin is the excess of electrons with one spin over those with the other, or 2S. Where S² is well over S(S + 1), the determinant mixes several spin states, and its spin needn't be the true ground state's. Other methods' spins are given where their lowest configuration's differs. A dipole is positive if the second atom's end is. The next configuration's energy is over the lowest's, and is given only where one that was run lies within 1 eV. It has to differ in its numbers of σ, π, δ or φ electrons, or of doubly filled orbitals.", "values": [{"distance_Å": 0.35, "screening": 0.0814, "electrons": "41 σ, 48 π, 24 δ, 7 φ", "spin": 2, "S²": 2.0, "highest_filled_level_eV": -3.33, "dipole_D": -2.38, "spin_in_other_methods": {"LDA": 0, "MP2": 0}, "next_configuration_eV": 0.61, "starts_tried": 20}, {"distance_Å": 0.4, "screening": 0.064, "electrons": "42 σ, 48 π, 24 δ, 6 φ", "spin": 2, "S²": 2.01, "highest_filled_level_eV": -2.35, "dipole_D": -5.9, "spin_in_other_methods": {"Hartree–Fock": 6}, "next_configuration_eV": 0.19, "starts_tried": 25}, {"distance_Å": 0.45, "screening": 0.0502, "electrons": "42 σ, 50 π, 24 δ, 4 φ", "spin": 2, "S²": 2.01, "highest_filled_level_eV": -2.57, "dipole_D": -1.77, "spin_in_other_methods": {"Hartree–Fock": 4}, "next_configuration_eV": 0.49, "starts_tried": 27}, {"distance_Å": 0.5, "screening": 0.0396, "electrons": "43 σ, 50 π, 23 δ, 4 φ", "spin": 4, "S²": 6.01, "highest_filled_level_eV": -3.01, "dipole_D": -2.4, "next_configuration_eV": 0.53, "starts_tried": 37}, {"distance_Å": 0.6, "screening": 0.0259, "electrons": "43 σ, 51 π, 22 δ, 4 φ", "spin": 4, "S²": 6.01, "highest_filled_level_eV": -3.16, "dipole_D": -4.03, "spin_in_other_methods": {"Hartree–Fock": 6}, "next_configuration_eV": 0.01, "starts_tried": 23}, {"distance_Å": 0.7, "screening": 0.0175, "electrons": "44 σ, 50 π, 22 δ, 4 φ", "spin": 4, "S²": 6.01, "highest_filled_level_eV": -3.55, "dipole_D": -5.61, "next_configuration_eV": 0.47, "starts_tried": 17}, {"distance_Å": 0.8, "screening": 0.0119, "electrons": "44 σ, 50 π, 22 δ, 4 φ", "spin": 4, "S²": 6.03, "highest_filled_level_eV": -3.0, "dipole_D": -4.46, "spin_in_other_methods": {"ωB97M-V": 2}, "next_configuration_eV": 0.08, "starts_tried": 21}, {"distance_Å": 0.9, "screening": 0.00804, "electrons": "44 σ, 50 π, 22 δ, 4 φ", "spin": 4, "S²": 6.03, "highest_filled_level_eV": -2.99, "dipole_D": -4.35, "next_configuration_eV": 0.1, "starts_tried": 21}, {"distance_Å": 1.0, "screening": 0.00547, "electrons": "44 σ, 50 π, 22 δ, 4 φ", "spin": 4, "S²": 6.02, "highest_filled_level_eV": -3.34, "dipole_D": -4.62, "next_configuration_eV": 0.36, "starts_tried": 24}, {"distance_Å": 1.1, "screening": 0.00374, "electrons": "44 σ, 50 π, 22 δ, 4 φ", "spin": 4, "S²": 6.02, "highest_filled_level_eV": -3.78, "dipole_D": -4.97, "next_configuration_eV": 0.63, "starts_tried": 23}, {"distance_Å": 1.2, "screening": 0.00257, "electrons": "44 σ, 50 π, 22 δ, 4 φ", "spin": 4, "S²": 6.02, "highest_filled_level_eV": -3.93, "dipole_D": -5.29, "next_configuration_eV": 0.36, "starts_tried": 21}, {"distance_Å": 1.3, "screening": 0.00177, "electrons": "44 σ, 50 π, 22 δ, 4 φ", "spin": 4, "S²": 6.01, "highest_filled_level_eV": -3.75, "dipole_D": -5.61, "next_configuration_eV": 0.01, "starts_tried": 20}, {"distance_Å": 1.4, "screening": 0.0012, "electrons": "45 σ, 49 π, 22 δ, 4 φ", "spin": 4, "S²": 6.01, "highest_filled_level_eV": -3.97, "dipole_D": -1.14, "next_configuration_eV": 0.32, "starts_tried": 22}, {"distance_Å": 1.5, "screening": 0.000808, "electrons": "45 σ, 49 π, 22 δ, 4 φ", "spin": 4, "S²": 6.01, "highest_filled_level_eV": -3.73, "dipole_D": -1.54, "next_configuration_eV": 0.57, "starts_tried": 21}, {"distance_Å": 1.6, "screening": 0.000527, "electrons": "45 σ, 49 π, 22 δ, 4 φ", "spin": 4, "S²": 6.01, "highest_filled_level_eV": -3.55, "dipole_D": -1.53, "next_configuration_eV": 0.71, "starts_tried": 21}, {"distance_Å": 1.8, "screening": 0.000178, "electrons": "45 σ, 49 π, 22 δ, 4 φ", "spin": 4, "S²": 6.01, "highest_filled_level_eV": -3.57, "dipole_D": -0.99, "next_configuration_eV": 0.55, "starts_tried": 17}, {"distance_Å": 2.0, "screening": -4.45e-06, "electrons": "45 σ, 49 π, 22 δ, 4 φ", "spin": 4, "S²": 6.01, "highest_filled_level_eV": -3.78, "dipole_D": -1.01, "next_configuration_eV": 0.3, "starts_tried": 22}, {"distance_Å": 2.2, "screening": -9.75e-05, "electrons": "45 σ, 49 π, 22 δ, 4 φ", "spin": 4, "S²": 6.01, "highest_filled_level_eV": -4.02, "dipole_D": -1.43, "next_configuration_eV": 0.17, "starts_tried": 22}]}, "convergence_with_the_basis": [{"distance_Å": 0.5, "r²SCAN_eV": {"double_zeta": 3721.9, "triple_zeta": 3696.9, "quadruple_zeta": 3689.7}, "triple_over_quadruple_in_%": 0.2}, {"distance_Å": 1.0, "r²SCAN_eV": {"double_zeta": 257.7, "triple_zeta": 255.0, "quadruple_zeta": 253.1}, "triple_over_quadruple_in_%": 0.7}, {"distance_Å": 1.5, "r²SCAN_eV": {"double_zeta": 25.79, "triple_zeta": 25.12, "quadruple_zeta": 24.88}, "triple_over_quadruple_in_%": 1.0}, {"distance_Å": 1.8, "r²SCAN_eV": {"double_zeta": 4.876, "triple_zeta": 4.612, "quadruple_zeta": 4.559}, "triple_over_quadruple_in_%": 1.2}], "against_VASP": {"about": "How close VASP's PAW files can come. These are other runs than those above: r²SCAN without spin and with Fermi smearing of 0.3 eV, for the pair and its atoms, so that both codes treat spin and occupations alike. The values are free energies. VASP had its PBE-made files, a cubic box of 11 Å and the stated cutoff. Its error is against PySCF with all electrons, and includes those of its frozen cores, its overlapping spheres, its cutoff and its box, and that of PySCF's basis. The box's reached 3.5% in tests with Cs, at 3 eV. VASP's error is given as a percentage only where the all-electron repulsion is over 3 eV. A null is a run that didn't converge or finish, as VASP's may not where its spheres overlap far.", "values": [{"distance_Å": 1.1, "all_electrons_eV": 157.3, "VASP_eV": {"Nb_pv and Au at 400 eV": 118.1, "Nb_sv and Au at 400 eV": 105.5, "Nb_sv_GW and Au_sv_GW at 900 eV": 169.2}, "error_in_%": {"Nb_pv and Au at 400 eV": -24.9, "Nb_sv and Au at 400 eV": -32.9, "Nb_sv_GW and Au_sv_GW at 900 eV": 7.6}}, {"distance_Å": 1.2, "all_electrons_eV": 98.56, "VASP_eV": {"Nb_pv and Au at 400 eV": 79.91, "Nb_sv and Au at 400 eV": 75.49, "Nb_sv_GW and Au_sv_GW at 900 eV": 106.0}, "error_in_%": {"Nb_pv and Au at 400 eV": -18.9, "Nb_sv and Au at 400 eV": -23.4, "Nb_sv_GW and Au_sv_GW at 900 eV": 7.5}}, {"distance_Å": 1.3, "all_electrons_eV": 61.85, "VASP_eV": {"Nb_pv and Au at 400 eV": 54.47, "Nb_sv and Au at 400 eV": 52.44, "Nb_sv_GW and Au_sv_GW at 900 eV": 66.02}, "error_in_%": {"Nb_pv and Au at 400 eV": -11.9, "Nb_sv and Au at 400 eV": -15.2, "Nb_sv_GW and Au_sv_GW at 900 eV": 6.7}}, {"distance_Å": 1.4, "all_electrons_eV": 38.57, "VASP_eV": {"Nb_pv and Au at 400 eV": 37.06, "Nb_sv and Au at 400 eV": 34.53, "Nb_sv_GW and Au_sv_GW at 900 eV": 40.63}, "error_in_%": {"Nb_pv and Au at 400 eV": -3.9, "Nb_sv and Au at 400 eV": -10.5, "Nb_sv_GW and Au_sv_GW at 900 eV": 5.3}}, {"distance_Å": 1.5, "all_electrons_eV": 23.66, "VASP_eV": {"Nb_pv and Au at 400 eV": 24.65, "Nb_sv and Au at 400 eV": 22.01, "Nb_sv_GW and Au_sv_GW at 900 eV": 24.52}, "error_in_%": {"Nb_pv and Au at 400 eV": 4.2, "Nb_sv and Au at 400 eV": -7.0, "Nb_sv_GW and Au_sv_GW at 900 eV": 3.6}}, {"distance_Å": 1.6, "all_electrons_eV": 14.0, "VASP_eV": {"Nb_pv and Au at 400 eV": 15.59, "Nb_sv and Au at 400 eV": 13.49, "Nb_sv_GW and Au_sv_GW at 900 eV": 14.34}, "error_in_%": {"Nb_pv and Au at 400 eV": 11.4, "Nb_sv and Au at 400 eV": -3.6, "Nb_sv_GW and Au_sv_GW at 900 eV": 2.4}}, {"distance_Å": 1.8, "all_electrons_eV": 3.516, "VASP_eV": {"Nb_pv and Au at 400 eV": 4.492, "Nb_sv and Au at 400 eV": 3.667, "Nb_sv_GW and Au_sv_GW at 900 eV": 3.599}, "error_in_%": {"Nb_pv and Au at 400 eV": 27.7, "Nb_sv and Au at 400 eV": 4.3, "Nb_sv_GW and Au_sv_GW at 900 eV": 2.3}}, {"distance_Å": 2.0, "all_electrons_eV": -1.012, "VASP_eV": {"Nb_pv and Au at 400 eV": -0.627, "Nb_sv and Au at 400 eV": -0.908, "Nb_sv_GW and Au_sv_GW at 900 eV": -0.971}}, {"distance_Å": 2.2, "all_electrons_eV": -2.816, "VASP_eV": {"Nb_pv and Au at 400 eV": -2.658, "Nb_sv and Au at 400 eV": -2.787, "Nb_sv_GW and Au_sv_GW at 900 eV": -2.786}}, {"distance_Å": 2.4, "all_electrons_eV": -3.332, "VASP_eV": {"Nb_pv and Au at 400 eV": -3.26, "Nb_sv and Au at 400 eV": -3.326, "Nb_sv_GW and Au_sv_GW at 900 eV": -3.306}}]}, "run_times": ["a free atom's levels in PySCF, in r²SCAN and then Hartree–Fock, to choose its frozen core, 2 runs (1 atoms): 13 to 28 s each on 16 vCPUs (AMD EPYC).", "all-electron runs of a free atom in PySCF: a search of its configurations in r²SCAN, and then LDA, PBE0, ωB97M-V, Hartree–Fock, MP2 and CCSD(T), 2 runs (1 atoms): 216 to 273 s each on 16 vCPUs (AMD EPYC).", "all-electron runs of the pair at each distance in PySCF: a search of its configurations in r²SCAN, and then LDA, PBE0, ωB97M-V, Hartree–Fock, MP2 and CCSD(T) (2 atoms): 10,755 s on 32 vCPUs (AMD EPYC).", "a search of the pair's configurations, in all-electron Hartree–Fock in PySCF (2 atoms): 4,963 s on 32 vCPUs (AMD EPYC).", "all-electron runs of a free atom in PySCF, from each high-spin filling of its s and d orbitals: r²SCAN, LDA, PBE0, ωB97M-V, Hartree–Fock, MP2 and CCSD(T), 2 runs (1 atoms): 109 to 229 s each on 16 vCPUs (AMD EPYC).", "all-electron r²SCAN single points without spin in PySCF, of the pair and its atoms (2 atoms): 399 s on 16 vCPUs (AMD EPYC)."]}